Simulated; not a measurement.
{"formula": "Y(OH)Se", "space_group": "P2_1/m", "property": "refractive index and optical absorption", "method": {"name": "r²SCAN by independent particles, moved to HSE06's gap, without excitons, local fields, phonons or spin–orbit coupling", "program": "dft", "known_error": "In our tests on 54 crystals with direct gaps over 1.2 eV, it missed the refractive index measured below the gap by 3% on average, while Abbe numbers were about a quarter too high, and absorption near the edge was often only half the measured."}, "notes": ["The onsets share the error of HSE06's gap. In our tests on 150 semiconductors to which it gave 1 to 4 eV, HSE06 missed the measured gap by 0.3 eV on average, and was up to about 1 eV too narrow in ionic ones.", "Coordinates of k are in the reciprocal axes of the conventional cell.", "The remaining notes are on the crystal's structure and ground state.", "The gap in r²SCAN is typically 20 to 30% too narrow, by our tests."], "structure": {"cell": {"a": 5.707, "b": 4.007, "c": 6.441, "beta": 114.33}, "sites": [["Y", "2e", 0.147, 0.25, 0.2792], ["O", "2e", 0.8315, 0.25, 0.9049], ["H", "2e", 0.6568, 0.25, 0.895], ["Se", "2e", 0.6861, 0.25, 0.3532]], "relaxed_in": "r²SCAN", "starting_structure": "a calculated one, made by putting other elements into a structure from the Materials Project or the Crystallography Open Database and relaxing it with the learned potential PET-OMat"}, "values": {"refractive_index_at_long_wavelengths": 2.22, "electronic_permittivity": 4.92, "refractive_index_at_589_nm": 2.32, "refractive_index_at_589_nm_by_polarisation": {"perpendicular to the ab plane": 2.2, "along b": 2.24, "along a": 2.49}, "birefringence_at_long_wavelengths": 0.24, "birefringence_at_589_nm": 0.296, "abbe_number": 17, "onset_of_direct_absorption_at_1_per_μm_eV": 3.88, "onset_above_band_gap_eV": 0.81, "onset_of_direct_absorption_at_10_per_μm_eV": 4.19, "direct_absorption_at_589_nm_per_μm": 0, "efficiency_of_an_ideal_solar_cell_0.5_μm_thick_by_direct_absorption_percent": 0.1}, "ground_state": {"method": "r²SCAN", "program": "dft", "energy_above_hull_meV_per_atom": 0, "magnetic_order": "none"}, "notes_on_the_results": {"notes": ["Every transition is moved up by 0.60 eV, which makes the least direct gap 3.78 eV, as in HSE06. The band gap in HSE06 is 3.07 eV, and without phonons nothing is absorbed between the two.", "The transition across r²SCAN's least direct gap, at a point near k = (0.07, 0.28, −0.01), is weak: its Kane energy 2|p|²/m is 0.05 eV, as a mean over polarisations. The first transition at that point whose mean Kane energy is 1 eV or more lies 0.26 eV higher.", "Some polarisation reaches 1 per μm at 3.86 eV, and at 4.39 eV all of them do, a spread of 0.53 eV. The first polarisation lies at 7° from a and the last nearly perpendicular to the ab plane, 85° apart.", "Up to 11 eV, the mean ε₂, smoothed by 0.1 eV, has peaks of 7.7 at 5.6 eV, 6.3 at 7.8 eV and 3.2 at 10.0 eV.", "Sunlight (AM1.5G) offers 1.5 mA/cm² above the band gap of 3.07 eV, of which a film 500 nm thick on a mirror, with no reflection at its front, absorbs 0.0 by direct transitions. With only the radiative loss of a perfect absorber with that gap, a film's efficiency would be 0.1%. With so indirect a gap a real film also absorbs with a phonon's help, as silicon does, and could be far more efficient."]}, "run_times": {"this_property": ["HSE06 single point with band energies (8 atoms, 72 k-points, bands at 4 k-points): 13 s on 16 vCPUs (AMD EPYC).", "r²SCAN single point with independent-particle optics (8 atoms, 144 k-points, 72-point k-mesh for the optics, 72 bands, k·p interpolation between the k-points): 35 s on 4 vCPUs (Intel Xeon).", "r²SCAN single point with independent-particle optics (8 atoms, 144 k-points, 1 k-point for the optics, 25 empty bands): 14 s on 4 vCPUs (Intel Xeon).", "Together these used 6.7 vCPU-minutes."]}}